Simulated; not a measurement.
{"formula": "Zn2Te3O8", "space_group": "C2/c", "property": "surface energy and band edges", "of": {"face": "(1 1 1)", "termination": "Te, with ZnO3 at 0.14 Å beneath it as cut"}, "method": {"name": "r²SCAN on a slab, with HSE06 for the band edges that are marked so", "program": "dft", "known_error": "In our tests on ten faces, ionisation energies were on average 0.4 eV off in HSE06 and 0.8 in r²SCAN, and up to 1.1 and 1.7 too low (MgO), and seven faces' affinities 0.3 and 0.4 eV off on average, and up to 0.9 and 1.2; the surface energy is untested."}, "notes": ["The slab is bare and stoichiometric. A learned potential (PET-OMat) chose its cut and starting positions, from which r²SCAN relaxed it, with its middle held. A reconstruction may have been missed.", "The values leave out spin–orbit coupling.", "The remaining notes are on the crystal's structure and ground state.", "The gap in r²SCAN is typically 20 to 30% too narrow, by our tests."], "structure": {"cell": {"a": 12.696, "b": 5.192, "c": 11.833, "beta": 99.71}, "sites": [["Zn", "8f", 0.2275, 0.2197, 0.3427], ["Te", "4e", 0, 0.8664, 0.25], ["Te", "8f", 0.1368, 0.2035, 0.0534], ["O", "8f", 0.0815, 0.0908, 0.3545], ["O", "8f", 0.1133, 0.1037, 0.6411], ["O", "8f", 0.1971, 0.388, 0.1863], ["O", "8f", 0.2355, 0.5179, 0.4624]], "relaxed_in": "r²SCAN", "starting_structure": "a measured one from the Crystallography Open Database", "slab": {"atoms": 130, "thickness_A": 21.7, "surface_cell": {"a": 6.86, "b": 12.92, "gamma": 89.5}}}, "values": {"surface_energy_J_per_m2": 0.37, "ionisation_energy_eV": 6.48, "electron_affinity_eV": 2.59, "ionisation_energy_hse06_eV": 7.03, "electron_affinity_hse06_eV": 2.28, "gap_at_face_eV": 3.89, "tensile_surface_stress_averaged_over_directions_N_per_m": 0.1, "outer_atoms_move_out_from_slab_middle_A": {"Te": 0.0}}, "ground_state": {"method": "r²SCAN", "program": "dft", "energy_above_hull_meV_per_atom": 0, "magnetic_order": "none"}, "notes_on_the_results": {"notes": ["The cut breaks 6.8 Zn–O (2.03 to 2.20 Å) bonds per nm², besides 2.3 Zn–O (2.59 Å) contacts, for the two new faces together."]}, "run_times": {"this_property": ["The learned potential PET-OMat, first guess at the structure, which DFT may not use (26 atoms): 10 s on 4 vCPUs (Intel Xeon).", "The learned potential PET-OMat, screening and relaxations of candidate slabs, 4 runs: from 48 s (at most 128 atoms, 1 face) to 7.9 min (at most 128 atoms, 12 faces) on 16 vCPUs, summing to 15 min.", "r²SCAN relaxation in a fixed cell (78 atoms, 6 k-points, cell with vacuum, 7 steps): 40 s on 16 vCPUs (AMD EPYC).", "r²SCAN single point (78 atoms, 6 k-points, cell with vacuum): 20 s on 16 vCPUs (AMD EPYC).", "r²SCAN single point, 3 runs (26 atoms): from 14 s to 19 s (both of those: 36 k-points) on 4 vCPUs, summing to 49 s.", "r²SCAN relaxation in a fixed cell, 5 runs (cell with vacuum): from 19 s (26 atoms, 12 k-points, 6 steps) to 2.4 min (130 atoms, 6 k-points, 8 steps) on 16 vCPUs (AMD EPYC), summing to 6.4 min.", "r²SCAN single point, 6 runs (cell with vacuum): from 15 s (78 atoms, 2 k-points) to 68 s (130 atoms, 6 k-points) on 16 vCPUs (AMD EPYC), summing to 3.0 min.", "r²SCAN single point, 2 runs (26 atoms, cell with vacuum): 11 s (6 k-points) and 20 s (12 k-points) on 4 vCPUs (AMD EPYC).", "r²SCAN single point with band energies, 3 runs (cell with vacuum): from 49 s (52 atoms, 12 k-points, bands at 29 k-points) to 2.3 min (130 atoms, 6 k-points, bands at 17 k-points) on 16 vCPUs (AMD EPYC), summing to 5.0 min.", "r²SCAN single point with band energies, 2 runs (26 atoms, bands at 1 k-point): 12 s (16 k-points) and 15 s (24 k-points) on 4 vCPUs (AMD EPYC).", "HSE06 single point with band energies (26 atoms, 16 k-points, bands at 4 k-points): 26 s on 16 vCPUs (AMD EPYC).", "HSE06 single point, 3 runs (cell with vacuum): from 24 s (26 atoms, 6 k-points) to 2.4 min (78 atoms, 3 k-points) on 16 vCPUs (AMD EPYC), summing to 4.0 min.", "Together these used 9.3 vCPU-hours.", "These runs were for 3 cuts of its faces together."]}}